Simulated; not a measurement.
{"formula": "InSb", "space_group": "F-43m", "property": "a dopant's or impurity's charge states, levels and formation energy", "of": {"defect": "interstitial Si"}, "series": ["Guests between the atoms in InSb (F-43m)", "Si between the atoms in different crystals"], "results": {"r²SCAN+rVV10": {"method": {"name": "r²SCAN+rVV10 supercell at one k-point, searched from several starting structures in PBEsol, corrected for its size, and set against HSE06's band edges, with the energies of the states that are stable or nearly so from a larger supercell of 128 atoms at four k-points", "program": "VASP 6.6.1 for the supercells and the alignment of the band edges, and our DFT code for the host's permittivities, gap in HSE06 and competing phases, with our own scripts for the search, the relaxations and the size correction", "known_error": "As it's run here, against 10 measured levels of interstitials (all in Si or Ge), this method was 0.08 eV off on average, or 7% of the gap (18% at worst), where guessing mid-gap is 27% off. Any that it didn't find in the gap (2) count as at its edge. That passed our mark. For impurities of all sorts it missed our pass mark in Ge, since it lacked over a fifth of the levels and it often mistook the change from one guest to another: 29 levels were 24% of the gap off on average, and mostly too high. The tests of the method as it's run here weren't blind: the calculation, and our rules for which values count, were refined after results on those cases had been seen, though nothing was fitted to them. Formation energies were checked only for 8 interstitial 3d metals in Si, and were 0.43 eV (16%) from measured ones on average, and mostly too low.", "formation_energies": "They are VASP's, all lowered by 0.06 eV, which is our DFT code's difference from it on single points at a charge of +2, each with its own elements. That is because VASP's PAW files here are lighter."}, "values": {"host_band_gap_in_HSE06_eV": 0.36, "stable_charges": [2, 1, 0], "transition_levels": [{"charges": "+2/+1", "rests_on": "a hydrogen-like model with r²SCAN's band mass", "above_valence_band_eV": 0.35, "below_conduction_band_eV": 0.01, "kind": "shallow donor"}, {"charges": "+1/0", "rests_on": "a hydrogen-like model with r²SCAN's band mass", "above_valence_band_eV": 0.36, "below_conduction_band_eV": 0.0, "kind": "shallow donor"}], "formation_energy_with_fermi_level_at_valence_band_top_eV": {"+2": 1.91, "+1": 2.26, "0": 2.62}, "formation_energy_with_fermi_level_in_mid_gap_eV": 2.27, "growth_for_these_energies": {"favours_the_defect": "most", "chemical_potentials_from_elements_at_0_K_eV": {"Si": 0.0}, "in_equilibrium_with": ["elemental Si"]}}, "bader_charges": {"method": "Bader's partition of r²SCAN+rVV10's density in our DFT code, on VASP's structures and spins, in units of e. They are usually much smaller than formal charges.", "by_the_cell's_charge": {"+2": {"guest": 0.19, "nearest_neighbours": [{"element": "In", "count": 2, "mean_charge": 0.54, "in_the_perfect_crystal": 0.53}, {"element": "Sb", "count": 4, "mean_charge": -0.49, "in_the_perfect_crystal": -0.53}]}}}, "second_code": {"method": "Our DFT code repeated the stable states in r²SCAN+rVV10 as single points on VASP's structures and spins, with its own PAW files and its own energies of the elements. It then searched each for a lower electronic state, with the spin free and the atoms held. The structures, the band edges, any change in a larger supercell and any hydrogen-like estimate are taken from the first calculation, so those aren't checked.", "formation_energy_from_the_elements_in_mid_gap": {"VASP_eV": 2.33, "dft_eV": 2.27, "difference_as_percent": -2.6}, "search_by_charge": {"+2": "It found no state more than 0.05 eV lower."}}}, "HSE06": {"method": {"name": "HSE06 supercell at one k-point, with the atoms relaxed from where r²SCAN+rVV10 left them after a search in PBEsol, and corrected for its size, with r²SCAN+rVV10's changes of energy in a larger supercell of 128 atoms at four k-points", "program": "Our DFT code, after the semilocal runs in VASP 6.6.1, with our own scripts for the search, the relaxations and the size correction", "known_error": "As it's run here, against 9 measured levels of interstitials (all in Si or Ge), this method was 0.13 eV off on average, or 12% of the gap (28% at worst), where guessing mid-gap is 26% off. Any that it didn't find in the gap (2) count as at its edge. That missed our pass mark, since it lacked over a fifth of the levels. It gave no value for 1 more. For impurities of all sorts it missed our pass mark in Ge, since it lacked over a fifth of the levels and it often mistook the change from one guest to another: 30 levels were 24% of the gap off on average, and mostly too high. The tests of the method as it's run here weren't blind: the calculation, and our rules for which values count, were refined after results on those cases had been seen, though nothing was fitted to them."}, "values": {"host_band_gap_eV": 0.36, "stable_charges": [2, 1, 0], "transition_levels": [{"charges": "+2/+1", "rests_on": "a hydrogen-like model with r²SCAN's band mass", "above_valence_band_eV": 0.36, "below_conduction_band_eV": 0.0, "kind": "shallow donor"}, {"charges": "+1/0", "rests_on": "a hydrogen-like model with r²SCAN's band mass", "above_valence_band_eV": 0.36, "below_conduction_band_eV": 0.0, "kind": "shallow donor"}]}}, "DD-RSH-CAM": {"method": {"name": "DD-RSH-CAM supercell at one k-point, with the atoms relaxed from where r²SCAN+rVV10 left them after a search in PBEsol, and corrected for its size, with r²SCAN+rVV10's changes of energy in a larger supercell of 128 atoms at four k-points", "program": "Our DFT code, after the semilocal runs in VASP 6.6.1, with our own scripts for the search, the relaxations and the size correction", "known_error": "As it's run here, against 9 measured levels of interstitials (all in Si or Ge), this method was 0.23 eV off on average, or 20% of the gap (54% at worst), and mostly too high, where guessing mid-gap is 26% off. Any that it didn't find in the gap (2) count as at its edge. That missed our pass mark, since it lacked over a fifth of the levels. It gave no value for 1 more. For impurities of all sorts it missed our pass mark in Ge, since it lacked over a fifth of the levels and it often mistook the change from one guest to another: 30 levels were 23% of the gap off on average, and mostly too high. The tests of the method as it's run here weren't blind: the calculation, and our rules for which values count, were refined after results on those cases had been seen, though nothing was fitted to them."}, "values": {"host_band_gap_eV": 0.44, "stable_charges": [2, 1, 0], "transition_levels": [{"charges": "+2/+1", "rests_on": "a hydrogen-like model with r²SCAN's band mass", "above_valence_band_eV": 0.44, "below_conduction_band_eV": 0.0, "kind": "shallow donor"}, {"charges": "+1/0", "rests_on": "a hydrogen-like model with r²SCAN's band mass", "above_valence_band_eV": 0.44, "below_conduction_band_eV": 0.0, "kind": "shallow donor"}]}}}, "agreement": "The functionals r²SCAN+rVV10, HSE06 and DD-RSH-CAM agree that this defect can turn positive (a donor level), and that it is stable at a charge of +2, +1 and 0. A level counts here however deep it is, and needn't dope the crystal. Of the levels that can be compared, (+2/+1) differs most: r²SCAN+rVV10, HSE06 and DD-RSH-CAM make it shallow by the same hydrogen-like model, and differ by 3% of the gap. These results aren't independent: the hybrids start from r²SCAN+rVV10's structures and spins, or from each other's, and try no other charge, and r²SCAN+rVV10 takes HSE06's band edges.", "formation_energy_from_the_elements_in_mid_gap": {"about": "The guest comes from its element at 0 K, and any atom that it replaces returns to its own, so no compound limits their chemical potentials. The Fermi level is in the middle of HSE06's gap, and each method has its own lowest charge there. The elements have r²SCAN's structures and magnetic orders in each method, but for weak moments and moves worth under 0.05 eV, and any change that r²SCAN found in a larger supercell is added in each. Unless it's noted otherwise, the r²SCAN and rev-vdW-DF2 values are VASP's, shifted by our DFT code's difference from it on single points in r²SCAN. The HSE06 value comes from the same code and supercells as its levels, with no dispersion forces. The rev-vdW-DF2 value comes from single points in VASP on r²SCAN's structures and spins, at each charge within 0.5 eV of the lowest in r²SCAN. HSE06's and rev-vdW-DF2's formation energies haven't been checked against measurements.", "r²SCAN+rVV10": {"program": "VASP, shifted towards our DFT code", "charge": 2, "energy_eV": 2.27}, "HSE06": {"program": "our DFT code", "charge": 2, "energy_eV": 2.42, "by_charge_with_fermi_level_at_valence_band_top_eV": {"+2": 2.06}}, "rev-vdW-DF2": {"program": "VASP, shifted towards our DFT code", "charge": 2, "energy_eV": 1.94}, "agreement": {"on_the_sign": "they agree", "spread_eV": 0.48, "spread_as_percent_of_the_mean_size": 22}}, "explaining_quantities": {"about": "These are for the first supercell, and the charges that came out stable, except those whose energy is only an estimate. Each functional relaxes from the last one's structure, and stops once it's predicted to gain under 8 meV more (16 in r²SCAN, after its first step), so distances may be a few hundredths of an Å off its own minimum, or still the last one's. One k-point can split bonds that should be equal, by as much as 6% for a soft centre in a narrow gap, and so a splitting of that size doesn't show a real distortion. A guest's move off its site may be false too. Orbitals are Kohn–Sham ones at the supercell's one k-point, which misses the band edges, and count from that functional's own valence-band top with no correction for the cell's charge, so they aren't transition levels. The nearest atoms needn't all be bonded.", "host_band_edges_on_r²SCAN+rVV10's_structure_with_the_mean_potentials_aligned": {"r²SCAN+rVV10": {"valence_band_top_eV": 0.0, "conduction_band_bottom_eV": 0.11}, "HSE06": {"valence_band_top_eV": -0.2, "conduction_band_bottom_eV": 0.16}}, "host_static_permittivity_in_HSE06_principal_values": [16.0, 16.0, 16.0], "r²SCAN+rVV10": {"moments_and_shares": "within VASP's atomic spheres", "by_charge": {"+2": {"no_atom_moved_in_this_functional": true, "nearest_atoms_Å": {"Sb": [2.76, 2.76, 2.83, 2.85], "In": [3.31, 3.36, 3.37, 3.37, 3.38, 3.42]}, "largest_move_of_a_host_atom_Å": 0.13, "the_cell's_moment_μB": 0, "highest_filled_orbital": {"eV": -0.19, "percent_on_the_guest": 0}, "lowest_empty_orbital": {"eV": 0.65, "percent_on_the_guest": 22}}}}, "HSE06": {"moments_and_shares": "Hirshfeld's and Voronoi's, in our DFT code", "by_charge": {"+2": {"no_atom_moved_in_this_functional": true, "nearest_atoms_Å": {"Sb": [2.76, 2.76, 2.83, 2.85], "In": [3.31, 3.36, 3.37, 3.37, 3.38, 3.42]}, "largest_move_of_a_host_atom_Å": 0.13, "the_cell's_moment_μB": 0, "highest_filled_orbital": {"eV": -0.24, "percent_on_the_guest": 1}, "lowest_empty_orbital": {"eV": 0.98, "percent_on_the_guest": 25}}}}, "DD-RSH-CAM": {"moments_and_shares": "Hirshfeld's and Voronoi's, in our DFT code", "by_charge": {"+2": {"no_atom_moved_in_this_functional": true, "nearest_atoms_Å": {"Sb": [2.76, 2.76, 2.83, 2.85], "In": [3.31, 3.36, 3.37, 3.37, 3.38, 3.42]}, "largest_move_of_a_host_atom_Å": 0.13, "the_cell's_moment_μB": 0, "highest_filled_orbital": {"eV": -0.22, "percent_on_the_guest": 1}, "lowest_empty_orbital": {"eV": 0.99, "percent_on_the_guest": 25}}}}}, "structure": {"host": {"relaxed_in": "r²SCAN+rVV10", "relaxed_by": "our DFT code", "cell": {"a": 6.521}, "sites": [["In", "4a", 0, 0, 0], ["Sb", "4c", 0.25, 0.25, 0.25]], "starting_structure": "a measured one from the Crystallography Open Database"}, "defect_in_r²SCAN+rVV10": {"supercell_vectors_Å": [[9.781, 0.0, -9.781], [0.0, 9.781, -9.781], [9.781, 9.781, 0.0]], "the_16_nearest_atoms_from_the_guest_by_charge_Å": {"+2": [["Sb", -1.63, 1.54, 1.6], ["Sb", 1.61, 1.54, -1.64], ["Sb", 1.61, -1.69, 1.6], ["Sb", -1.62, -1.69, -1.63], ["In", 0.0, 3.31, -0.02], ["In", 0.0, -0.07, 3.36], ["In", 3.37, -0.07, -0.01], ["In", -3.37, -0.07, -0.02], ["In", -0.01, -0.08, -3.38], ["In", 0.0, -3.42, -0.01], ["Sb", 1.65, 4.85, 1.64], ["Sb", -1.66, 4.85, -1.67], ["Sb", 1.65, 1.59, 4.9], ["Sb", 4.91, 1.6, 1.64], ["Sb", -4.92, 1.59, -1.67], ["Sb", -1.65, 1.59, -4.93]]}}}, "notes": {"on all the methods": ["Charges from +4 to −2 were calculated, in a supercell of 54 atoms whose images lie 13.8 Å apart. There, at one mean-value k-point, away from Γ, VASP relaxed 85 defect structures with PBEsol, and then, with r²SCAN+rVV10, the best at each charge that the defect held. A relaxation stops, often at its first step in the second functional, once it is predicted to gain under 4 meV more in the first or 8 meV in the second (16 after its first step), and that gain is counted. One that runs out of steps may have up to 50 meV left. The size correction (after Kumagai and Oba) uses a static permittivity of 16.0, from our DFT code's perturbation theory with HSE06. That permittivity may not be converged. Of the structures in PBEsol, 36 began from random places, at charges of +2, +1 and 0. Where PBEsol left other forms near the best there, the lowest few were relaxed in r²SCAN+rVV10 too. Last, nine in PBEsol began from the best structure of a nearby charge. That stage found no clearly lower state that is counted.", "At a charge of +2, it has 4 Sb at 2.76 to 2.85 Å and 2 In at 3.31 to 3.36 Å.", "Only its likeliest places and some random ones were calculated, so a lower one may have been missed.", "A guest that takes a host atom's site, and leaves that atom between the others, can count as this defect too, but the search often misses such forms. The values aren't compared with those of the two as separate defects, which may cost less.", "With so narrow a gap in r²SCAN the bands are far from parabolic, so the band mass is rough, and so is a shallow level's depth.", "Only the nearest neighbours are listed, so longer bonds may be left out.", "Every value leaves out spin–orbit coupling.", "The host was relaxed with its symmetry kept. On a coarser k-mesh that both codes took, VASP's gap with the supercell's PAW files differs from our DFT code's in HSE06 by +0.021 eV (+5.8%), and in DD-RSH-CAM by +0.098 eV (+22.5%). The conduction-band bottom is set by our DFT code's gap, so depths below it from VASP's cells would change by as much against VASP's own.", "DD-RSH-CAM's share of exact exchange comes from the electronic permittivity in HSE06, since r²SCAN nearly closes the gap, and wasn't made self-consistent. Fitted to the screening in the random-phase approximation on r²SCAN's bands, its inverse range is 1.12 Å⁻¹.", "Spin–orbit coupling closes the host's gap in r²SCAN, or nearly does, and may invert its bands, so that gap's change may understate how far the edges move.", "The search can still miss a lower structure. In 91 settled defects of a random sample, twelve further random starting structures at each charge that they held lowered the least energy at some Fermi level by over 0.1 eV in 11, in r²SCAN's first supercell. The median of those falls was 0.4 eV (17% of the gap), and the largest 1.9 eV. Counting unstable charges too, 27 of 424 states fell by over 0.1 eV. This record's values include no such further random structures.", "To scale any error here, 0.1 eV is 28% of this crystal's gap in HSE06. The tests and other runs of ours that the methods' notes cite mostly used earlier builds of the programs."], "on r²SCAN+rVV10": ["Aligned by the mean electrostatic potential, HSE06's valence-band top lies 0.20 eV below r²SCAN+rVV10's, and its conduction-band bottom 0.05 eV above r²SCAN+rVV10's, whose gap is 0.11 eV with the supercell's settings. Spin–orbit coupling is left out, and may narrow that gap by up to a few tenths of an eV. Unless it is said below, a deep level stays put while those edges move, so its depth changes by that edge's shift.", "With r²SCAN+rVV10, VASP also relaxed the states that are stable or nearly so in a larger supercell, of 128 atoms whose images lie 18.4 Å apart, and corrected them likewise. That changed their energies by +0.06 eV at +2, +0.18 eV at +1 and +0.32 eV at 0. In that cell they and the perfect crystal were last relaxed with four k-points in place of one, which by itself changed their energies by up to 0.09 eV, except that a state with a trapped or a widely spread carrier kept one, and takes that change from a state without it. The results include those changes, while the structures are the first cell's. Any other charge takes the change of the nearest one that was repeated. Counting from the valence-band top, the first cell alone gave (+2/+1) shallow, under 0.01 eV from the conduction-band bottom by a hydrogen-like model; (+1/0) shallow, under 0.01 eV from the conduction-band bottom by a hydrogen-like model.", "The level (+2/+1) is shallow: no deeper state of its electron was found by a search that began in PBEsol, and a hydrogen-like model with a calculated band mass of 0.045 free-electron masses binds it by under 0.01 eV. The level (+1/0) is shallow: no deeper state of its electron was found by a search that began in PBEsol, and a hydrogen-like model with a calculated band mass of 0.045 free-electron masses binds it by under 0.01 eV.", "At a charge of 0 it or the atoms near it can rearrange, but the best such structure that was found misses being stable by 0.47 eV where it comes nearest: it has 3 Sb at 2.68 Å and 4 In at 2.72 to 3.06 Å, and one In atom has moved 1.5 Å towards it.", "These numbers aren't settled, and are only for information. With the Fermi level at the valence-band top, the formation energy came out at 4.17 eV at a charge of +4 and 3.62 eV at +3.", "With the Fermi level at the valence-band top, the formation energy is 4.50 eV at a charge of −1 and 5.55 eV at −2. By these runs those charges are never stable, and in a larger cell the defect may not keep them.", "The chemical potentials rest on energies at 0 K in r²SCAN+rVV10, by our DFT code, of the elements, the host and any competing phases, each relaxed within its symmetry and searched for lower magnetic states in small cells. Those phases were picked from lists of known and predicted crystals by earlier calculations and learned potentials' estimates, so one may have been missed. Unmeasured cells that seem to be only the host with a little of the guest weren't counted."], "on HSE06": ["Our DFT code then relaxed the perfect cell and seven of the defect's structures in HSE06, on the same lattice but without dispersion forces. The perfect cell's atoms hardly moved. The valence-band top is the perfect cell's highest level, moved by HSE06's step from its k-point to the true top, and the gap of 0.4 eV is HSE06's by our DFT code. Spin–orbit coupling is left out, and may narrow that gap by up to a few tenths of an eV.", "At each structure's end our DFT code searched for a lower electronic state, with the net spin free. The atoms were held in that search, so it can miss a state that is lower only once they have moved. For the states that count it found none more than 0.03 eV lower.", "With r²SCAN+rVV10, VASP also relaxed the states that are stable or nearly so in a larger supercell, of 128 atoms whose images lie 18.4 Å apart, and corrected them likewise. That changed their energies by +0.06 eV at +2, +0.18 eV at +1 and +0.32 eV at 0. In that cell they and the perfect crystal were last relaxed with four k-points in place of one, which by itself changed their energies by up to 0.09 eV, except that a state with a trapped or a widely spread carrier kept one, and takes that change from a state without it. HSE06 wasn't run in that cell, and its energies at those charges are given the same changes. Any other charge takes the change of the nearest one that was repeated.", "As the Fermi level rises through the gap, the defect's charge goes from +2 to +1, then 0. (+2/+1) is shallow: no deeper state of its electron was found, and a hydrogen-like model with a calculated band mass of 0.045 free-electron masses binds it by under 0.01 eV. (+1/0) is shallow: no deeper state of its electron was found, and a hydrogen-like model with a calculated band mass of 0.045 free-electron masses binds it by under 0.01 eV. No negative state was found to be stable in the gap.", "Counting from the valence-band top, the study from r²SCAN+rVV10's energies, in the same gap, has (+2/+1) shallow, under 0.01 eV from the conduction-band bottom by a hydrogen-like model; (+1/0) shallow, under 0.01 eV from the conduction-band bottom by a hydrogen-like model.", "At a charge of 0 it can rearrange, but the best such structure that was found misses being stable by 0.53 eV where it comes nearest: it has 3 Sb at 2.68 Å and 4 In at 2.72 to 3.05 Å, and one In atom has moved 1.5 Å towards it.", "The defect's own relaxation in HSE06 gained 0.02 eV at +4, 0.01 eV at +3, 0.00 eV at +2, 0.01 eV at +1, 0.01 eV at 0, 0.01 eV at −1 and 0.06 eV at −2.", "A shallow level's depth isn't the hybrid's own, since the model takes the mass and permittivity that the study in r²SCAN used."], "on DD-RSH-CAM": ["Our DFT code then relaxed the perfect cell and seven of the defect's structures in DD-RSH-CAM, on the same lattice but without dispersion forces. The perfect cell's atoms hardly moved. The valence-band top is the perfect cell's highest level, moved by DD-RSH-CAM's step from its k-point to the true top, and the gap of 0.4 eV is DD-RSH-CAM's by our DFT code. Spin–orbit coupling is left out, and may narrow that gap by up to a few tenths of an eV. DD-RSH-CAM's share of exact exchange falls from 100% at short range to 7% at long range, which is the inverse of the crystal's electronic permittivity, and is half way between at 0.4 Å.", "At each structure's end our DFT code searched for a lower electronic state, with the net spin free. The atoms were held in that search, so it can miss a state that is lower only once they have moved. For the states that count it found none more than 0.03 eV lower.", "With r²SCAN+rVV10, VASP also relaxed the states that are stable or nearly so in a larger supercell, of 128 atoms whose images lie 18.4 Å apart, and corrected them likewise. That changed their energies by +0.06 eV at +2, +0.18 eV at +1 and +0.32 eV at 0. In that cell they and the perfect crystal were last relaxed with four k-points in place of one, which by itself changed their energies by up to 0.09 eV, except that a state with a trapped or a widely spread carrier kept one, and takes that change from a state without it. DD-RSH-CAM wasn't run in that cell, and its energies at those charges are given the same changes. Any other charge takes the change of the nearest one that was repeated.", "As the Fermi level rises through the gap, the defect's charge goes from +2 to +1, then 0. (+2/+1) is shallow: no deeper state of its electron was found, and a hydrogen-like model with a calculated band mass of 0.045 free-electron masses binds it by under 0.01 eV. (+1/0) is shallow: no deeper state of its electron was found, and a hydrogen-like model with a calculated band mass of 0.045 free-electron masses binds it by under 0.01 eV. No negative state was found to be stable in the gap (though the crossing (+2/−1) lies only 0.43 eV inside the conduction band).", "Counting from the valence-band top, the study from r²SCAN+rVV10's energies, in HSE06's gap of 0.4 eV, has (+2/+1) shallow, under 0.01 eV from the conduction-band bottom by a hydrogen-like model; (+1/0) shallow, under 0.01 eV from the conduction-band bottom by a hydrogen-like model.", "At a charge of 0 it can rearrange, but the best such structure that was found misses being stable by 0.33 eV where it comes nearest: it has 3 Sb at 2.68 Å and 4 In at 2.73 to 3.06 Å, and one In atom has moved 1.5 Å towards it.", "The defect's own relaxation in DD-RSH-CAM gained 0.01 eV at +4, 0.00 eV at +3, 0.00 eV at +2, 0.00 eV at +1, 0.01 eV at 0, 0.01 eV at −1 and 0.02 eV at −2.", "A shallow level's depth isn't the hybrid's own, since the model takes the mass and permittivity that the study in r²SCAN used."]}, "run_times": ["HSE06 single point, with a search for lower states, in our DFT code (54 atoms): 195 s on 8 vCPUs (AMD EPYC).", "HSE06 relaxation, with a search for lower states, in our DFT code, 8 runs (54 to 55 atoms): 96 to 743 s each on 8 vCPUs (AMD EPYC, Intel Xeon).", "HSE06 band edges of the host in our DFT code (2 atoms): 6 s on 16 vCPUs (AMD EPYC).", "DD-RSH-CAM single point, with a search for lower states, in our DFT code (54 atoms): 255 s on 8 vCPUs (AMD EPYC).", "DD-RSH-CAM relaxation, with a search for lower states, in our DFT code, 8 runs (54 to 55 atoms): 141 to 810 s each on 8 vCPUs (AMD EPYC, Intel Xeon).", "DD-RSH-CAM band edges of the host in our DFT code (2 atoms): 6 s on 16 vCPUs (AMD EPYC).", "HSE06 single point of a reference in our DFT code (2 atoms): 7 s on 8 vCPUs (AMD EPYC).", "r²SCAN+rVV10 single point, with a search for lower states, in our DFT code, 2 runs (54 to 55 atoms): 46 to 62 s each on 8 vCPUs (AMD EPYC).", "r²SCAN+rVV10 single point of a reference in our DFT code (2 atoms): 5 s on 8 vCPUs (AMD EPYC)."]}